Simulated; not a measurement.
{"formula": "NiSnPoO", "space_group": "P4/nmm", "property": "band gap", "method": {"name": "HSE06, without phonons or spin–orbit coupling, but for the values that name the coupling", "program": "dft", "known_error": "In our tests HSE06 closed several narrow gaps, of up to 0.3 eV, and an optical one of 0.75 eV. A zero can also be false where the real crystal has a lower symmetry."}, "notes": ["The calculation keeps the crystal's symmetry, so it could miss a gap that needs orbitals or charges to order, or atoms to pair.", "The remaining notes are on the crystal's structure and ground state.", "Nearly all the compounds of Po from which the hull is built are copies of like elements' compounds, so a missing competing phase is likelier than usual."], "values": {"band_gap_eV": 0.0, "band_gap_with_spin_orbit_eV": 0.0}, "structure": {"origin_choice": 2, "cell": {"a": 3.6, "c": 14.406}, "sites": [["Ni", "2c", 0.25, 0.25, 0.4521], ["Sn", "2c", 0.25, 0.25, 0.9152], ["Po", "2c", 0.25, 0.25, 0.628], ["O", "2a", 0.75, 0.25, 0]], "relaxed_in": "r²SCAN+rVV10", "starting_structure": "a guess, made by putting other elements into another crystal's structure, with its cell estimated from like compounds, by learned potentials and a fit to DFT's volumes"}, "ground_state": {"method": "r²SCAN+rVV10", "program": "dft", "energy_above_hull_meV_per_atom": 275, "band_gap_eV": 0.0, "band_gap_with_spin_orbit_eV": 0.0, "magnetic_order": "none"}, "notes_on_the_results": {"notes": ["When HSE06 is made self-consistent with spin–orbit coupling, there is still no gap.", "The remaining notes are on the crystal's structure and ground state.", "Spin–orbit coupling takes the ground state's density of states at the Fermi level from 0.32 to 0.42 per eV per atom."]}, "run_times": {"this_property": ["HSE06 single point with band energies (8 atoms, 98 k-points, bands at 9 k-points): 47 s on 16 vCPUs (Intel Xeon).", "HSE06 single point (8 atoms, 98 k-points): 46 s on 16 vCPUs (Intel Xeon).", "r²SCAN+SOC single point with band energies (8 atoms, 243 k-points, with a search for the band edges over many further k-points): 6.0 min on 16 vCPUs (Intel Xeon).", "HSE06+SOC single point with band energies (8 atoms, 98 k-points, bands at 4 k-points): 7.8 min on 32 vCPUs (Intel Xeon).", "r²SCAN single point, 2 runs (8 atoms): 14 s (50 k-points) and 1.8 min (484 k-points) on 4 vCPUs (Intel Xeon).", "r²SCAN single point with band energies (8 atoms, 256 k-points, bands at 141 k-points): 16 s on 16 vCPUs (Intel Xeon).", "Together these used 6.4 vCPU-hours."]}}